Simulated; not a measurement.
{"formula": "Fe3P", "space_group": "I-4", "property": "vacancy", "of": {"defect": "P vacancy", "charge": 0}, "method": {"name": "r²SCAN supercell, relaxed in a fixed cell", "program": "dft", "known_error": "In 25 pure metals the vacancy's energy was 0.3 eV from the measured one on average and up to 1.1 eV off; no alloy or metallic compound was checked, and of magnetic compounds only two oxides, whose O vacancies were 0.3 and 0.9 eV too high."}, "notes": ["It is in a ferromagnetic supercell of 96 atoms that repeats every 10.1 Å.", "In the compound the chemical potential of P is at most its element's, and wherever it is lower, the vacancy costs less by as much.", "The remaining notes are on the crystal's structure and ground state.", "r²SCAN can give a metal moments that are too large, or that the real one lacks, and can choose the wrong order."], "structure": {"cell": {"a": 9.115, "c": 4.377}, "sites": [["Fe", "8g", 0.0121, 0.1422, 0.2465], ["Fe", "8g", 0.0855, 0.5991, 0.0123], ["Fe", "8g", 0.1859, 0.7121, 0.4904], ["P", "8g", 0.0252, 0.2086, 0.7445]], "relaxed_in": "r²SCAN", "starting_structure": "a calculated one from the Materials Project"}, "values": {"formation_energy_with_its_atom_put_in_its_element_eV": 2.2, "the_same_with_no_atom_moved_eV": 2.64, "element_as": "black P (space group Cmce; measured enthalpies usually start from red P or else from white P, which lies higher)", "change_of_net_moment_muB": 2.4}, "ground_state": {"method": "r²SCAN", "program": "dft", "energy_above_hull_meV_per_atom": 0, "magnetic_order": "ferromagnetic"}, "notes_on_the_results": {"notes": ["Relaxing moves the nearest atoms: 9 Fe by between 0.23 Å inwards and 0.06 Å outwards.", "A learned potential (PET-OMat) gave DFT its first guess, and found no other low minimum by pushing the atoms around this vacancy."]}, "run_times": {"this_property": ["The learned potential PET-OMat, relaxations of a supercell with a vacancy (95 atoms, 1 defect position): 84 s on 16 vCPUs (AMD EPYC).", "r²SCAN relaxation in a fixed cell, 2 runs (18 k-points, spin-polarised, 5 steps): 4.3 min (95 atoms) and 5.1 min (96 atoms) on 16 vCPUs (AMD EPYC).", "r²SCAN single point, 2 runs (spin-polarised): 3.5 min (16 atoms, 1,050 k-points) and 3.5 min (95 atoms, 18 k-points) on 16 vCPUs (AMD EPYC).", "r²SCAN single point (16 atoms, 108 k-points, spin-polarised): 25 s on 4 vCPUs (AMD EPYC).", "r²SCAN single point (95 atoms, 175 k-points, spin-polarised): 21 min on 32 vCPUs (Intel Xeon).", "Together these used 16 vCPU-hours.", "Its runs, timed or not, include those on the perfect crystal, but not any shared ones behind its element's energy."]}}